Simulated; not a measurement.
{"formula": "VPt2", "space_group": "Immm", "property": "relaxed structure and ground state", "method": {"name": "r²SCAN", "program": "ABINIT 10.8.3", "in_general": "The crystal is relaxed with density functional theory in ABINIT, a plane-wave PAW code, using r²SCAN, a meta-GGA functional, with spin. DFT starts from a learned potential's guess (PET-MAD or PET-OMat) where that lies near the starting structure, and from the starting structure too where the guess goes far. A few collinear magnetic orders are tried wherever a moment survives, and the relaxation keeps the starting symmetry unless such an order lowers it. All this is at 0 K, for perfectly ordered crystals, without zero-point energy, spin–orbit coupling, a Hubbard U or long-range dispersion forces. ABINIT's PAW files are the JTH set, which was made with PBE.", "caveats": ["In our tests r²SCAN made most magnetic metals' net moments too large, a few by over half. A weak moment can be several times too large, and even a large one may not be real."]}, "notes": ["In our tests r²SCAN made most magnetic metals' net moments too large, a few by over half. A weak moment can be several times too large, and even a large one may not be real."], "values": {"volume_Å3_per_atom": 14.65, "density_g_per_cm3": 16.67, "formation_energy_eV_per_atom": -0.614, "band_gap_eV": 0.0, "magnetic_order": "antiferromagnetic", "net_spin_moment_μB_per_formula_unit": 0.0, "largest_atomic_spin_moment_μB": 1.13}, "structure": {"cell": {"a": 2.739, "b": 3.825, "c": 8.388}, "sites": [["V", "2a", 0, 0, 0], ["Pt", "4i", 0, 0, 0.3385]], "relaxed_in": "r²SCAN", "starting_structure": "a measured one from the Crystallography Open Database", "before_relaxation": {"space_group": "Immm", "cell": {"a": 2.73, "b": 3.8, "c": 8.323}, "sites": [["V", "2a", 0, 0, 0], ["Pt", "4i", 0, 0, 0.341]]}}, "measured": ["Measured at an unlisted temperature: a = 2.730 Å, b = 3.800 Å and c = 8.323 Å (Giessen and Grant, Journal of the Less-Common Metals 8, 114, 1965; COD 1538092). The relaxed volume is 1.8% larger. In the measured cell, the relaxed fractional coordinates put every atom within 0.03 Å of its measured place."], "notes_on_the_results": {"notes": ["Relaxed VPt₂: space group Immm, 3 atoms in the primitive cell, 14.65 Å³ per atom, 16.67 g/cm³", "Neighbours: V has 10 Pt (8 at 2.71 and 2 at 2.84 Å) and 2 V at 2.74 Å [cuboctahedron]. Pt has 7 Pt (1 at 2.71, 2 at 2.74 and 4 at 2.78 Å) and 5 V (4 at 2.71 and 1 at 2.84 Å) [cuboctahedron].", "Formation energy: −0.614 eV per atom, from bcc V (space group Im-3m) and fcc Pt (space group Fm-3m).", "Magnetism: antiferromagnetic, with no net moment. Spins are opposed in all of the V–V pairs at 2.74 Å and in all at 3.83 Å. The spins form alternating (110) layers, 2.2 Å apart. The moments within atomic spheres, whose radii are about 0.4 of each atom's shortest bond and so grow with it, are V ±1.13, Pt ±0.07 μB. A first search missed these moments, which only some starts reach. DFT often gives such a metal moments that the real one lacks, so these may not be real.", "This is the lowest state found from eight collinear starts. On the structure relaxed from parallel spins, rougher runs with fewer k-points give the states these energies in meV per V, by the share of V–V pairs that are opposed: this order (all at 2.73 Å, all at 3.80 Å and half at 4.81 Å), −45; all at 2.73 Å, none at 3.80 Å and half at 4.81 Å, −24; parallel (0.2 μB on V), −0.8; no moments, 0. With each relaxed and with the full k-points, this state lies 46 meV per V below the state without moments. The list leaves out further states, from +3.5 up.", "Band gap (r²SCAN): none, so it is a metal. The density of states at the Fermi level, averaged over about 0.1 eV, is 0.54 per eV per atom."]}, "run_times": {"this_calculation": ["ABINIT, r²SCAN single point, 12 runs: from 59 s (3 atoms, 576 k-points, light settings) to 81 min (6 atoms, 288 k-points, spin-polarised, light settings) on 16 vCPUs, summing to 2.1 h.", "The learned potential PET-OMat, finite-difference Hessian to precondition DFT's relaxation, 9 runs: from 6 s (6 atoms) to 14 s (3 atoms) on 4 vCPUs (AMD EPYC), summing to 90 s.", "ABINIT, r²SCAN relaxation, 9 runs: from 78 s (3 atoms, 480 k-points, 2 steps) to 39 min (6 atoms, 216 k-points, spin-polarised, 2 steps) on 16 vCPUs, summing to 2.1 h.", "ABINIT, r²SCAN single point with band energies (6 atoms, 525 k-points, bands at 402 k-points, spin-polarised): 19 min on 16 vCPUs (Intel Xeon).", "Together these used 73 vCPU-hours."]}}